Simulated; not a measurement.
{"formula": "Rb2ScF5", "space_group": "C2/m", "property": "spin–orbit splittings at the band edges", "method": {"name": "r²SCAN with spin–orbit coupling", "program": "dft", "known_error": "In our tests on 11 semiconductors with no atom heavier than tellurium, r²SCAN's split-off energies were typically 5% under the measured ones (in Carrier and Wei, arXiv:cond-mat/0403409), while its gaps are usually too narrow, and its spin splittings have had only one test against measurement (Sakano et al., arXiv:1205.3005)."}, "notes": ["The bands, and so the gap, were made self-consistent with spin–orbit coupling, with no atom moved.", "The crystal has an inversion, which with time reversal keeps every level twofold, so no band's spins are split.", "Coordinates of k are in the reciprocal axes of the conventional cell.", "The remaining notes are on the crystal's structure and ground state.", "The gap of a halide in r²SCAN is typically 25 to 35% too narrow, by our tests."], "values": {"r²SCAN_gap_without_the_coupling_eV": 7.45, "r²SCAN_gap_with_the_coupling_eV": 7.45, "valence_top_at": "near k = (0.83, 0.44, −0.17)", "conduction_bottom_at": "Γ", "valence_spin_splitting_meV": 0, "valence_spin_splitting_coefficient_α_eV_Å": 0, "conduction_spin_splitting_meV": 0, "conduction_spin_splitting_coefficient_α_eV_Å": 0}, "structure": {"cell": {"a": 13.845, "b": 5.989, "c": 7.643, "beta": 119.1}, "sites": [["Rb", "4i", 0.0239, 0, 0.7535], ["Rb", "4i", 0.3331, 0, 0.7268], ["Sc", "4i", 0.3136, 0, 0.2197], ["F", "4e", 0.25, 0.25, 0], ["F", "4i", 0.1616, 0, 0.1941], ["F", "4i", 0.4415, 0, 0.1674], ["F", "8j", 0.1349, 0.2602, 0.5783]], "relaxed_in": "r²SCAN", "starting_structure": "a guess, made by putting other elements into another crystal's structure, and relaxing or resizing it with learned potentials"}, "ground_state": {"method": "r²SCAN", "program": "dft", "energy_above_hull_meV_per_atom": 0, "magnetic_order": "none"}, "notes_on_the_results": {"notes": ["Without the coupling, neither edge is a threefold level that lies clear of the other bands, so no split-off energy is given."]}, "run_times": {"this_property": ["r²SCAN+SOC single point with band energies (16 atoms, 36 k-points, with a search for the band edges over many further k-points): 9 s on 16 vCPUs (AMD EPYC)."]}}